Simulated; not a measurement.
{"formula": "YSc4Pd5", "space_group": "P4/mmm", "property": "relaxed structure and formation energy", "method": {"name": "r²SCAN", "program": "dft", "known_error": "On alloys and other crystals with few anions or none in our tests, it missed measured formation enthalpies by 0.05 eV per atom and volumes by 1.5% on average. Its competing phases and elements may have used any of our builds. Put on one zero, their energies agreed within 0.13 meV per atom in nine of ten, but about one magnetic run in fifty ended in another state."}, "notes": ["A learned potential took the relaxation's first steps, and DFT finished it. No distortion of lower symmetry was looked for, except any that an order of spins or orbitals brings, so the crystal may be unstable against one.", "The hull is built from a list of measured and predicted phases of these elements, in the same method. Most of those were relaxed by a learned potential and then loosely by DFT, which in a few left the potential's cell as it was.", "In our tests the cohesive energies of 22 transition metals missed by 0.4 eV per atom on average, and a compound carries its elements' errors in proportion.", "The states at the Fermi level are averaged over about 0.1 eV.", "A label such as Sc1 counts that element's sites, in the structure's order.", "The formation energy is relative to hcp Y (ferromagnetic in r²SCAN, unlike the real metal; the moments lower that metal by about 40 meV per Y atom), hcp Sc (ferromagnetic in r²SCAN, unlike the real metal; the moments lower that metal by about 40 meV per Sc atom) and fcc Pd (ferromagnetic in r²SCAN, unlike the real metal; the moments lower that metal by about 10 meV per Pd atom).", "Our list of phases has no other structure of this formula, so none was compared."], "structure": {"cell": {"a": 3.339, "c": 16.624}, "sites": [["Y", "1a", 0, 0, 0], ["Sc", "2g", 0, 0, 0.2085], ["Sc", "2g", 0, 0, 0.4031], ["Pd", "1d", 0.5, 0.5, 0.5], ["Pd", "2h", 0.5, 0.5, 0.1177], ["Pd", "2h", 0.5, 0.5, 0.3085]], "relaxed_in": "r²SCAN", "before_relaxation": {"source": "a calculated one from the Alexandria database", "space_group": "P4/mmm", "cell": {"a": 3.301, "c": 17.254}, "sites": [["Y", "1a", 0, 0, 0], ["Sc", "2g", 0, 0, 0.2074], ["Sc", "2g", 0, 0, 0.4027], ["Pd", "1d", 0.5, 0.5, 0.5], ["Pd", "2h", 0.5, 0.5, 0.1154], ["Pd", "2h", 0.5, 0.5, 0.3058]]}}, "values": {"formation_energy_eV_per_atom": -0.901, "energy_above_hull_meV_per_atom": 9, "cohesive_energy_eV_per_atom": 4.97, "band_gap_eV": 0.0, "states_at_fermi_level_per_eV_per_atom": 0.52, "unenhanced_sommerfeld_coefficient_mJ_per_K2_per_mol_of_atoms": 1.23, "density_g_per_cm3": 7.17, "volume_Å3_per_atom": 18.54, "magnetic_order": "none", "dimensions_of_bonding": 3, "is_polar": false, "nearest_neighbours_Å": {"Sc–Pd": 2.8, "Y–Pd": 3.07}, "neighbours": {"Y": "8 Pd at 3.07 Å, 4 Y at 3.34 Å and 2 Sc at 3.47 Å", "Sc1": "8 Pd (4 at 2.80 and 4 at 2.89 Å), 5 Sc (1 at 3.24 and 4 at 3.34 Å) and 1 Y at 3.47 Å", "Sc2": "8 Pd (4 at 2.84 and 4 at 2.86 Å) and 6 Sc (1 at 3.22, 1 at 3.24 and 4 at 3.34 Å)", "Pd1": "8 Sc at 2.86 Å and 6 Pd (2 at 3.18 and 4 at 3.34 Å)", "Pd2": "4 Sc at 2.80 Å, 4 Y at 3.07 Å and 5 Pd (1 at 3.17 and 4 at 3.34 Å)", "Pd3": "8 Sc (4 at 2.84 and 4 at 2.89 Å) and 6 Pd (1 at 3.17, 1 at 3.18 and 4 at 3.34 Å)"}, "lowest_mixture_of_other_formulas": [{"formula": "ScPd", "space_group": "Pm-3m", "share_of_atoms": 0.8, "formation_energy_eV_per_atom": -0.908, "structure_is_from": "the Materials Project"}, {"formula": "YPd", "space_group": "Cmcm", "share_of_atoms": 0.2, "formation_energy_eV_per_atom": -0.921, "structure_is_from": "the Materials Project"}], "energy_above_that_mixture_meV_per_atom": 9}, "notes_on_the_results": {"notes": ["The relaxed crystal is itself among the listed phases, one from Alexandria.", "No lower state came from starting with parallel or opposed spins."]}, "run_times": {"relaxation_and_ground_state": ["The learned potential PET-MAD, first guess at the structure, which DFT may not use (10 atoms): 14 s on 4 vCPUs (AMD EPYC).", "r²SCAN single point, 9 runs (10 atoms): from 12 s (256 k-points, light settings) to 26 s (256 k-points, spin-polarised, light settings) on 4 vCPUs (AMD EPYC), summing to 2.8 min.", "r²SCAN single point, 2 runs (20 atoms, 128 k-points, spin-polarised, light settings): 17 s each on 16 vCPUs (AMD EPYC).", "r²SCAN relaxation, 2 runs (10 atoms): 9 s (256 k-points, 5 steps) and 13 s (484 k-points, 4 steps) on 16 vCPUs (AMD EPYC).", "r²SCAN single point with band energies (10 atoms, 288 k-points, bands at 141 k-points): 12 s on 16 vCPUs (AMD EPYC).", "Together these used 30 vCPU-minutes."]}}